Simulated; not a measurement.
{"material": "amorphous GeO₂", "defect": "Sb in place of Ge", "method": "These results are calculated by density functional theory, in the hybrid HSE06 unless a key names another functional. The film is modelled by 6 periodic cells, with no surface, which were chosen from 11 for a low energy and a wide gap. First the learned potential PET-MAD-S 1.6 quenched them from the melt at about 60 K/ps, with springs to keep hot anions from pairing. r²SCAN then aged each by keeping whichever of over 100 local disturbances lowered it, and r²SCAN+rVV10 relaxed it to zero stress. Plain r²SCAN then relaxed its atoms once more. Each site is a random Ge atom of a cell. The film only relaxes about the defect, and isn't melted or annealed with it, so an impurity that was there during growth may be bonded otherwise. Our plane-wave PAW DFT code relaxed each charge at fixed volume and spin, first in r²SCAN (500 eV) from distorted starts and from the neighbouring charges' structures, and then in HSE06 (450 eV) from the best of those, at the k-point (¼, ¼, ¼), with Γ too for the band edges. Spin–orbit coupling and zero-point motion are left out. Charged cells have Kumagai and Oba's correction, and vertical levels that of Gake et al., both in our own code, with the film's dielectric constants from perturbation theory in r²SCAN, at Γ in one to three of its cells.", "known_error": "In our tests, mostly on vacancies, H and main-group guests in oxides and nitrides, a site's thermodynamic level in HSE06 moved by 0.05 eV in VASP at the same structures (root mean square), by 0.2 in a cell four times as large, and by 0.2 with 60% more starts, which moved a mean of six sites by 0.1. Most hardly moved, and a few by 1 eV or more. Those starts moved HSE06's vertical levels by 0.4 eV, and formation energies in both HSE06 and r²SCAN by 0.2, apart from two sites in Si₃N₄. Where we compared them, HSE06's gaps of such cells lay from about 1.5 eV under measured ones (SiO₂ and AlN) to about 1 over (Nb₂O₅), so whether a level near an edge is in a real film's gap isn't settled.", "check_against_measurements": "In HSE06, eleven vertical levels in amorphous oxides were 0.9 eV from measured absorption, photoemission and detrapping energies (root mean square), which misses our bar of 0.6, though an absorption also has the attraction that these leave out. The error in a change was 1.2 eV, against 2.1 for predicting none. HSE06's thermodynamic levels in two silicate glasses failed against redox potentials in melts: under 80% of pairs were in order, and changes were worse than predicting none. A melt compensates each charge and these cells don't, and the errors follow the defect's charge, by about 1 eV for each unit.", "definitions": "A level is the Fermi level at which two relaxed charges are equal in energy, whatever barrier lies between them. A vertical level keeps the atoms of its first charge, and has no attraction between electron and hole. Each method's edges are its own highest filled and lowest empty levels of the same cell with nothing added. They can be tail states, and they and the film's own traps can lie on the miscoordinated atoms that a fast quench leaves. U is the level at which a charge gains an electron less that at which it loses one. It is given only at sites where every carrier is on or beside the defect, and the spin on the Sb changes in both steps with no bond between anions made or broken, so its mean needn't be the difference of the mean levels. A carrier counts as spread if under about half of it lies in a sphere of 15 atoms' volume. So small a cell can't hold a shallow, hydrogen-like state. A state with no unpaired electron is spin-restricted. Each method has its own state of each charge, which is the lowest that it found, except that one with a spread carrier has to be 0.7 eV lower to count, and one with a carrier trapped elsewhere 0.5 eV. Charges that weren't tried can be lower, as the film itself can trap further carriers. A bond is any contact within 0.45 Å of the covalent radii's sum that no third atom bridges at over 80°. Formation energies have the Fermi level at the method's own valence edge, and exchange atoms with rhombohedral Sb and Ge. They leave out what the glass itself gained, where undoing the defect shows a gain. If the Sb held all the change, its formal valence would be the charge plus 4. An atom's spin or share is that in its Voronoi cell.", "charges_tried": ["+1", "0", "−1"], "site": "6 of 6", "place_angstrom": [6.83, 8.52, 10.1], "bonds_of_the_Ge_that_was_there_in_r2scan": "O at 1.74, O at 1.77, O at 1.77, O at 1.77 Å", "the_host_cells_atoms_by_number_of_bonds_in_r2scan": {"Ge": {"4": 36}, "O": {"2": 72}}, "structure_before_relaxing_made_from_the_r2scan_host": {"lattice_angstrom": [[12.216, -0.336, -0.375], [-0.352, 12.298, 0.174], [-0.378, 0.186, 11.481]], "positions_angstrom": {"Ge1": [4.86, 0.44, 0.19], "Ge2": [-0.54, 3.35, 10.43], "Ge3": [0.73, 9.36, 10.86], "Ge4": [4.32, 2.21, 8.97], "Ge5": [9.07, 8.0, 1.31], "Ge6": [1.39, 0.42, 5.83], "Ge7": [5.92, 10.61, 8.27], "Ge8": [1.84, 3.31, 5.37], "Ge9": [2.24, 6.26, 4.77], "Ge10": [1.4, 2.48, 8.1], "Ge11": [11.34, 9.26, 7.46], "Ge12": [0.03, 0.58, 3.05], "Ge13": [2.13, 7.08, 8.0], "Ge14": [7.05, 9.04, 5.98], "Ge15": [1.27, 8.75, 3.51], "Ge16": [6.58, 1.39, 7.22], "Ge17": [6.08, 2.75, 1.65], "Ge18": [10.29, 5.98, 3.48], "Ge19": [3.29, 4.46, 1.14], "Ge20": [4.14, 5.23, 9.86], "Ge21": [1.81, 9.72, 6.42], "Ge22": [4.03, 10.02, 10.54], "Ge23": [-0.35, 6.58, 10.3], "Ge24": [3.63, 7.49, 2.4], "Ge25": [1.88, 1.79, 1.03], "Ge26": [6.91, 4.95, 11.27], "Ge27": [7.38, 5.02, 2.96], "Ge28": [11.21, 3.07, 3.67], "Ge29": [9.01, 1.97, 5.55], "Ge30": [6.43, 7.96, 3.19], "Ge31": [9.42, 6.96, 6.29], "Ge32": [11.46, 10.01, 1.29], "Ge33": [9.22, 1.82, 8.48], "Ge34": [9.28, 11.52, 6.87], "Ge35": [8.71, 6.24, 9.04], "O36": [11.63, 1.87, 2.5], "O37": [2.03, 3.4, 1.7], "O38": [2.29, 3.55, 7.04], "O39": [2.88, 4.55, 10.86], "O40": [0.54, 10.41, 0.48], "O41": [0.18, 3.42, 8.85], "O42": [-0.02, 9.72, 9.33], "O43": [9.75, 2.62, 7.01], "O44": [10.88, 11.55, 1.84], "O45": [1.59, 0.6, 2.27], "O46": [3.52, 6.52, 8.88], "O47": [2.37, 8.69, 2.14], "O48": [0.56, 1.89, -0.12], "O49": [5.15, 1.23, 10.16], "O50": [9.58, 0.33, 5.34], "O51": [1.99, 6.26, 6.47], "O52": [7.41, 7.42, 8.84], "O53": [8.11, 7.6, -0.08], "O54": [2.33, 1.67, 4.97], "O55": [-0.35, 4.98, 11.04], "O56": [7.47, 2.04, 8.59], "O57": [10.27, 6.95, 2.03], "O58": [6.99, 3.31, 3.04], "O59": [6.51, 3.29, 11.62], "O60": [4.78, 3.91, 1.82], "O61": [9.41, 0.08, 8.22], "O62": [2.63, 1.84, 9.15], "O63": [5.15, 8.23, 2.01], "O64": [6.4, 11.95, 7.29], "O65": [4.89, 1.72, 7.39], "O66": [8.73, 5.37, 3.98], "O67": [9.08, 5.65, 7.42], "O68": [2.01, 11.43, 6.69], "O69": [8.31, 10.18, 6.35], "O70": [6.22, 6.23, 3.46], "O71": [10.04, 9.28, 0.63], "O72": [10.02, 8.15, 7.45], "O73": [4.78, 3.89, 8.95], "O74": [5.81, 9.23, 7.19], "O75": [5.75, 1.04, 1.59], "O76": [2.24, 9.49, 4.76], "O77": [9.56, 2.81, 4.15], "O78": [-0.15, 12.2, 4.83], "O79": [3.34, 1.26, 0.28], "O80": [10.88, 10.87, 7.05], "O81": [10.2, 6.75, 9.81], "O82": [3.65, 7.04, 4.11], "O83": [11.3, 4.65, 2.97], "O84": [0.3, 7.75, 11.42], "O85": [0.6, 6.76, 8.8], "O86": [2.43, 4.57, 4.33], "O87": [7.99, 8.47, 2.6], "O88": [8.1, 4.91, 10.01], "O89": [4.17, 11.19, 11.86], "O90": [10.01, 2.49, 9.87], "O91": [5.13, 8.65, 10.6], "O92": [2.62, 8.74, 7.64], "O93": [0.89, 7.09, 3.99], "O94": [7.26, 2.0, 5.72], "O95": [0.08, 3.34, 5.4], "O96": [2.45, 9.33, 10.61], "O97": [4.36, 10.87, 9.03], "O98": [10.63, 6.73, 5.05], "O99": [-0.19, 9.58, 3.14], "O100": [7.88, 5.41, 1.32], "O101": [7.87, 7.52, 5.71], "O102": [6.14, 9.1, 4.48], "O103": [7.12, 10.16, 9.5], "O104": [0.17, 9.12, 6.52], "O105": [5.48, 5.87, 10.8], "O106": [0.64, 1.18, 7.22], "O107": [3.06, 6.14, 1.46], "Sb108": [6.83, 8.52, 10.1]}}, "gap_in_hse06_ev": 5.16, "gap_in_r2scan_ev": 3.88, "levels": [{"charges": "+1/0", "above_valence_edge_in_hse06_ev": 3.28, "below_conduction_edge_in_hse06_ev": 1.88, "above_valence_edge_in_r2scan_ev": 2.34}, {"charges": "0/−1", "above_valence_edge_in_hse06_ev": 2.67, "below_conduction_edge_in_hse06_ev": 2.49, "above_valence_edge_in_r2scan_ev": 1.81}, {"charges": "+1/−1", "above_valence_edge_in_hse06_ev": 2.97, "below_conduction_edge_in_hse06_ev": 2.18, "above_valence_edge_in_r2scan_ev": 2.07}], "vertical_levels": [{"from_charge": "+1", "to_charge": "0", "above_valence_edge_in_hse06_ev": 4.62, "below_conduction_edge_in_hse06_ev": 0.54}, {"from_charge": "0", "to_charge": "+1", "above_valence_edge_in_hse06_ev": 1.82, "below_conduction_edge_in_hse06_ev": 3.33}, {"from_charge": "0", "to_charge": "−1", "above_valence_edge_in_hse06_ev": 5.05, "below_conduction_edge_in_hse06_ev": 0.1}, {"from_charge": "−1", "to_charge": "0", "above_valence_edge_in_hse06_ev": 1.38, "below_conduction_edge_in_hse06_ev": 3.78}], "u_by_charge_in_hse06_ev": {"0": -0.61}, "states_in_hse06": [{"charge": "+1", "unpaired_electrons": 0, "lowest_of_the_charges_tried_at_fermi_levels": "below 2.97 eV", "formation_energy_in_r2scan_ev": -0.28, "correction_included_in_hse06_ev": 0.37, "bonds_of_the_added_Sb": "O at 1.87, O at 1.89, O at 1.89, O at 1.92, O at 2.27 Å", "unpaired_electrons_tried_in_either_method": [0], "starts": {"HSE06": 1, "r²SCAN": 9}, "largest_force_ev_per_angstrom": 0.049, "relaxed_positions_of_atoms_that_moved_over_0.15_angstrom": {"Ge3": [0.55, 9.4, 10.88], "Ge22": [3.83, 10.12, 10.53], "Ge35": [8.82, 6.1, 8.97], "O39": [3.1, 4.66, 10.93], "O42": [-0.34, 9.73, 9.43], "O52": [7.48, 7.27, 8.74], "O59": [6.25, 3.48, 11.58], "O60": [4.68, 3.87, 2.01], "O62": [2.67, 2.01, 9.2], "O69": [8.22, 10.14, 6.47], "O74": [5.79, 9.12, 7.29], "O80": [10.85, 10.81, 6.92], "O91": [4.77, 8.61, 10.7], "O96": [2.23, 9.53, 10.48], "O103": [6.89, 9.99, 9.6], "O105": [5.71, 6.11, 10.58], "Sb108": [6.52, 8.17, 10.1]}}, {"charge": "0", "unpaired_electrons": 1, "carriers": "on or beside the defect", "formation_energy_in_r2scan_ev": 2.06, "bonds_of_the_added_Sb": "O at 1.92, O at 1.97, O at 1.99, O at 2.03 Å", "atoms_with_most_spin": [{"atom": "Sb108", "spin": 0.37}, {"atom": "O91", "spin": 0.2, "from_the_added_atom_angstrom": 2.0, "bonds": "Ge at 1.73, Sb at 2.03 Å"}, {"atom": "O52", "spin": 0.17, "from_the_added_atom_angstrom": 2.0, "bonds": "Ge at 1.74, Sb at 1.99 Å"}], "unpaired_electrons_tried_in_either_method": [1], "starts": {"HSE06": 1, "r²SCAN": 11}, "largest_force_ev_per_angstrom": 0.012, "relaxed_positions_of_atoms_that_moved_over_0.15_angstrom": {"Ge3": [0.51, 9.45, 10.85], "Ge22": [3.75, 10.2, 10.54], "Ge32": [11.33, 9.99, 1.37], "Ge35": [8.85, 6.14, 8.96], "O40": [0.41, 10.41, 0.58], "O42": [-0.54, 9.73, 9.51], "O52": [7.67, 7.39, 8.71], "O67": [9.21, 5.54, 7.34], "O71": [9.89, 9.31, 0.7], "O79": [3.38, 1.57, 0.32], "O80": [10.87, 10.82, 6.9], "O81": [10.32, 6.66, 9.74], "O85": [0.75, 6.8, 8.85], "O89": [3.83, 11.33, 11.88], "O91": [4.68, 8.78, 10.92], "O92": [2.78, 8.73, 7.55], "O96": [2.1, 9.77, 10.26], "O103": [6.9, 10.1, 9.64], "O104": [0.28, 9.06, 6.73], "Sb108": [6.4, 8.23, 10.0]}}, {"charge": "−1", "unpaired_electrons": 0, "carriers": "on or beside the defect", "lowest_of_the_charges_tried_at_fermi_levels": "above 2.97 eV", "formation_energy_in_r2scan_ev": 3.87, "correction_included_in_hse06_ev": 0.17, "bonds_of_the_added_Sb": "O at 1.93, O at 1.96, O at 2.02 Å", "other_minima": [{"uncorrected_energy_over_this_in_hse06_ev": 0.29, "unpaired_electrons": 0}], "unpaired_electrons_tried_in_either_method": [0, 2], "starts": {"HSE06": 2, "r²SCAN": 21}, "largest_force_ev_per_angstrom": 0.032, "relaxed_positions_of_atoms_that_moved_over_0.15_angstrom": {"Ge3": [0.25, 9.41, 10.91], "Ge5": [8.67, 8.04, 2.0], "Ge6": [1.55, 0.49, 5.76], "Ge7": [5.66, 10.56, 8.65], "Ge8": [2.02, 3.43, 5.33], "Ge9": [2.67, 6.36, 4.67], "Ge12": [0.21, 0.63, 2.96], "Ge13": [2.32, 7.05, 7.91], "Ge14": [6.88, 8.92, 6.3], "Ge15": [1.44, 8.75, 3.47], "Ge18": [10.08, 5.87, 3.67], "Ge19": [3.34, 4.65, 1.13], "Ge22": [3.26, 10.27, 10.8], "Ge23": [-0.07, 6.54, 10.24], "Ge24": [3.68, 7.91, 1.48], "Ge25": [1.94, 2.0, 0.99], "Ge26": [7.01, 4.92, 11.46], "Ge27": [7.17, 4.98, 3.21], "Ge29": [9.05, 1.78, 5.54], "Ge30": [5.75, 7.64, 3.71], "Ge31": [9.25, 6.82, 6.48], "Ge32": [11.08, 9.88, 1.64], "Ge34": [9.17, 11.4, 6.97], "Ge35": [8.93, 6.29, 9.31], "O36": [11.77, 1.91, 2.46], "O37": [2.05, 3.61, 1.65], "O39": [2.88, 4.92, 10.86], "O40": [-0.71, 9.79, 0.37], "O42": [-0.05, 9.3, 9.21], "O44": [11.11, 11.62, 1.74], "O45": [1.78, 0.78, 2.2], "O46": [3.78, 6.58, 8.76], "O47": [2.38, 8.95, 2.02], "O50": [9.61, 0.15, 5.4], "O51": [2.27, 6.28, 6.37], "O52": [7.77, 7.57, 9.18], "O53": [8.31, 7.9, 0.31], "O54": [2.5, 1.76, 4.98], "O57": [10.04, 6.98, 2.35], "O58": [6.89, 3.23, 3.16], "O59": [6.67, 3.24, 11.73], "O60": [4.85, 3.99, 1.64], "O61": [9.2, 0.06, 8.24], "O63": [5.27, 8.17, 2.08], "O64": [6.06, 11.85, 7.57], "O66": [8.58, 5.13, 4.19], "O67": [9.12, 5.57, 7.7], "O69": [8.11, 10.14, 6.46], "O70": [5.86, 5.85, 3.89], "O71": [9.43, 9.62, 2.08], "O74": [5.76, 9.12, 7.64], "O77": [9.67, 2.59, 4.16], "O78": [0.04, 12.26, 4.74], "O79": [3.44, 1.66, 0.22], "O80": [10.76, 10.82, 7.3], "O81": [10.52, 6.8, 9.8], "O82": [3.92, 7.41, 4.18], "O83": [11.15, 4.65, 3.04], "O84": [0.67, 7.73, 11.3], "O85": [0.87, 6.5, 8.75], "O86": [2.78, 4.62, 4.33], "O87": [7.55, 7.76, 3.26], "O88": [8.38, 5.05, 10.42], "O89": [3.92, 11.35, 12.02], "O91": [3.5, 8.6, 11.28], "O93": [1.23, 7.08, 3.93], "O94": [7.3, 1.71, 5.75], "O95": [0.27, 3.45, 5.29], "O96": [1.55, 10.58, 10.89], "O97": [4.02, 10.65, 9.28], "O98": [10.46, 6.56, 5.24], "O100": [7.64, 5.44, 1.56], "O101": [7.62, 7.34, 6.13], "O102": [5.89, 8.97, 4.88], "O103": [6.81, 10.27, 9.93], "O104": [0.11, 9.26, 6.41], "O105": [5.64, 5.8, 10.76], "O107": [3.13, 6.26, 1.7], "Sb108": [6.54, 8.35, 10.48]}}]}